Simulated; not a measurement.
{"formula": "Na2Y2O(BO3)2", "space_group": "P2_1/c", "property": "effective masses", "method": {"name": "r²SCAN without spin–orbit coupling or phonons, as the bare bands' conductivity masses, averaged over each edge's carriers at 300 K", "program": "The DFT code and BoltzTraP2 26.3.1", "known_error": "We have no test on bands as narrow as its holes', whose masses depend strongly on the functional, and whose real carriers often hop as small polarons, while in our tests the electrons' masses of 12 semiconductors were 8% off HSE06's."}, "notes": ["A carrier's mass is the harmonic mean over directions.", "The distance to the next band is the least at one k-point, among the states within 0.1 eV of the edge.", "Coordinates of k are in the reciprocal axes of the conventional cell.", "The remaining notes are on the crystal's structure and ground state.", "The gap in r²SCAN is typically 20 to 30% too narrow, by our tests."], "values": {"electron_mass_mₑ": 0.66, "electron_masses_by_direction_mₑ": {"along b": 0.63, "normal to the ab plane": 0.65, "along a": 0.7}, "electron_density_of_states_mass_mₑ": 0.64, "effective_density_of_conduction_states_at_300_K_per_cm3": 1.3e+19, "conduction_bottom_at": "Γ", "distance_to_the_next_conduction_band_eV": 0.44, "hole_mass_mₑ": 7.6, "hole_masses_by_direction_mₑ": {"at 12° from c": 4.5, "along b": 11, "at 12° from the normal to the bc plane": 12}, "hole_density_of_states_mass_mₑ": 14, "effective_density_of_valence_states_at_300_K_per_cm3": 1.3e+21, "valence_top_at": "near k = (0.36, 0.42, −0.47)", "distance_to_the_next_valence_band_eV": 0.0}, "structure": {"cell": {"a": 10.571, "b": 6.221, "c": 10.218, "beta": 117.8}, "sites": [["Na", "4e", 0.0237, 0.0581, 0.261], ["Na", "4e", 0.1101, 0.7318, 0.0484], ["Y", "4e", 0.3161, 0.0811, 0.9128], ["Y", "4e", 0.484, 0.5403, 0.1822], ["B", "4e", 0.1837, 0.2477, 0.5805], ["B", "4e", 0.2914, 0.6522, 0.851], ["O", "4e", 0.1019, 0.1648, 0.9438], ["O", "4e", 0.1301, 0.1468, 0.6629], ["O", "4e", 0.1832, 0.7549, 0.3659], ["O", "4e", 0.3325, 0.2373, 0.1338], ["O", "4e", 0.3492, 0.7422, 0.2709], ["O", "4e", 0.3508, 0.0431, 0.4135], ["O", "4e", 0.4737, 0.6243, 0.5969]], "relaxed_in": "r²SCAN", "starting_structure": "a measured one from the Crystallography Open Database"}, "ground_state": {"method": "r²SCAN", "program": "dft", "energy_above_hull_meV_per_atom": 0, "magnetic_order": "none"}, "run_times": {"this_property": ["r²SCAN single point with band energies, 6 runs (52 atoms, 24 k-points): from 14 s (bands at 1 k-point) to 2.5 min (bands at 320 k-points) on 16 vCPUs (AMD EPYC), summing to 7.4 min.", "BoltzTraP2, band interpolation and Boltzmann transport (52 atoms, 11 bands, 492 irreducible k-points): 5 s on 4 vCPUs (AMD EPYC).", "Together these used 2.0 vCPU-hours."]}}